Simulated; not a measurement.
{"what": "Modifying a surface, as before an etch: H replaced by Cl, on diamond(111), with one H on each top C atom", "coverage": "1 exchange in the cell, which is 1.1 per nm², or 1/16 for each (1×1) cell of the unreconstructed face", "series": "The coverage changes, through 1, 4, 8, 12 and 16 in the cell.", "method": "Plane-wave PAW DFT in our DFT code, with a smooth cutoff centred on 570 eV, a Γ-centred 3×3 mesh, a dipole correction, and Gaussian smearing of 0.02 eV, extrapolated to zero. Slabs and gases were relaxed in r²SCAN+rVV10. RPBE, rev-vdW-DF2 and HSE06 are single points on the r²SCAN+rVV10 structures and lattice, and of those only rev-vdW-DF2 has dispersion. The cell keeps the untreated lattice, so a modified layer can be strained. Energies have no zero-point, thermal or spin–orbit terms, and none is a barrier. Each slab's energy had a search for lower electronic states, spin-polarised ones included (a lighter one in HSE06). Each gas is the lowest of a few shapes, in each functional's own lowest spin, which needn't be the measured ground state.", "starting_surface": "C₉₆H₃₂, over 87.7 Å². The slab was cut from the bulk crystal, with 3 bilayers and an H-capped back. The lowest bilayer and its H are held.", "search": "Basin hopping with short anneals, on the learned potentials PET-MAD-XS and PET-MAD-S (1.6), which have no spin, tried 4,566 structures, with the added atoms on the surface, in its bonds and beneath it. The lowest structures with other added elements were also tried here, first on a learned potential. The surface's own atoms could move, but none was added or lost beyond the exchange, which fixes only the net composition. A structure didn't count if a molecule had come off (but for a hydride that hydrogen bonds hold), if two like added atoms had bonded, if one lay among the held atoms, or if it stood over 6 Å above the starting top. DFT calculated 1 of them and relaxed 1, with PET-MAD-S choosing the optimiser's steps. The lowest in this cell needn't be the real surface's form, nor one that it can reach.", "known_errors": "This kind's check against measurements passed for structures, and missed for energies and levels. In r²SCAN+rVV10, 25 bond lengths of adatoms on metals, Si and Ge were off by a mean 1.3% (0.03 Å), and the commonest site was right in all 30 layers, though for I on Ni(100) the lowest structure was a rebuilt one, and not the measured overlayer. It overbound H, O, Cl and I on metals by a mean 12% of the bond to the free atom (0.41 eV in 14 cases, against a mark of 8%), and by 28% in the four with a halogen. On those 14, rev-vdW-DF2 erred by 12% and RPBE by 5%. They take the lowest calculated coverage, which can be below the measured one. In r²SCAN+rVV10, eight changes of a work function, ionisation energy or electron affinity were off by a mean 38% (0.51 eV, against a mark of 25%), and 11 of 12 measured signs were right. The largest error was 87% (2.6 eV), for O on diamond, where the search found a rebuilt layer that the real surface needn't have. No binding energy was checked on a semiconductor. Against nine measured enthalpies of reactions among main-group gases, the bare electronic energies were off by a mean 2% (0.16 eV) in r²SCAN+rVV10, 8% in RPBE, 5% in rev-vdW-DF2 and 2% in HSE06. Against four of tungsten's fluorides, which also lack spin–orbit coupling, r²SCAN+rVV10 overbound by a mean 7% (0.9 eV). Removal energies haven't been checked against measurements, and aren't etch rates. They can jump by several eV between coverages, with how well the hole heals. Of about 1,600 whose remaining atoms another calculation also reached, a fifth were over 10% lower with the rest in its lowest known form. RPBE's removal energies can be far below the others'. In one test each on Si, TiN and HfO₂, relaxing the slabs in RPBE at its own volume raised them by 1, 5 and 19% (up to 0.65 eV), which closed under a fifth of that difference. A second search, twice as hard and from another seed, ended over 0.05 eV a cell above or below the first in 3 of 78 plain overlayers, and in 33 of 76 rebuilt layers. Those 33 differed by a median 3% of the mean reaction energy (0.04 eV), and four by over 10%. On the same structures and one k-point, VASP differed from our DFT code by a mean 0.7% in both 173 reaction energies (0.01 eV) and 100 removal energies (0.03 eV).", "lowest_structure_in_r²SCAN+rVV10": "The added atoms lie on the surface, and break none of its back bonds.", "reaction_energies_eV (negative is downhill)": [{"reaction": "H(surface) + HCl(g) → Cl(surface) + H₂(g)", "mean_from_the_starting_surface": {"r²SCAN+rVV10": 0.6, "RPBE": 0.98, "rev-vdW-DF2": 0.54, "HSE06": 0.9}, "methods_on_its_sign": "they agree"}, {"reaction": "H(surface) + 1/2 Cl₂(g) → Cl(surface) + 1/2 H₂(g)", "mean_from_the_starting_surface": {"r²SCAN+rVV10": -0.36, "RPBE": 0.07, "rev-vdW-DF2": -0.32, "HSE06": -0.08}, "methods_on_its_sign": "they disagree, though the two with dispersion agree"}], "taking_off_an_atom": {"about": "The energy to take one atom of the surface into the gas, alone or with ligands from within 5 Å. PET-MAD-S ranked up to 12 unlike atoms that have enough within that reach, mostly with only their own and the nearest others, and DFT relaxed what the easiest of those left behind. That had no further search, so each value is an upper bound on its reaction's energy in this cell. A lone atom was taken from a modified site. Bonds and moves are net changes, since a like atom can drop into the hole. Only these products were tried.", "from_this_surface": [{"leaves_as": "CCl(g)", "its_unpaired_electrons_in_r²SCAN+rVV10": 1, "energy_eV": {"r²SCAN+rVV10": 10.0, "RPBE": 8.75, "rev-vdW-DF2": 9.94, "HSE06": 10.11}, "methods_on_the_sign": "they agree", "bonds_cut": {"C–C": 3}, "its_ligands": "It had 1 of its 1 ligand already.", "atoms_tried": 4, "largest_move_of_the_rest_Å": 0.12}], "from_the_starting_surface": [{"leaves_as": "CH(g)", "its_unpaired_electrons_in_r²SCAN+rVV10": 1, "energy_eV": {"r²SCAN+rVV10": 11.48, "RPBE": 10.68, "rev-vdW-DF2": 11.51, "HSE06": 11.79}, "methods_on_the_sign": "they agree", "bonds_cut": {"C–C": 3}, "its_ligands": "It had 1 of its 1 ligand already.", "atoms_tried": 2, "largest_move_of_the_rest_Å": 0.11}]}, "the_modified_layer": {"about": "All in r²SCAN+rVV10, as means over each group. For the surface's own atoms, two numbers are the values before and after the modification. Bonds are judged by distance. A back bond joins two of the starting surface's atoms, other than H and terminal groups, and counts as broken once it's 25% longer or another atom has gone into it. ICOHP (more negative for a stronger covalent bond, and not a bond energy) and the bond order ICOBI come from our DFT code's own, still provisional projection, and compare only between bonds of the same elements. Bader's charges are left out where their basins are in doubt. Löwdin's depend on the projection, and show only trends.", "added_atoms": [{"atoms": "1 Cl, bonded to 1 C", "height_over_those_Å": 1.87, "Bader_charge_e": -0.35, "Löwdin_charge_e": -0.15, "Cl–C": {"length_Å": 1.875, "ICOHP_eV": -6.57, "ICOBI": 0.86}}], "lowest_and_highest_added_atom_over_the_starting_top_Å": [0.77, 0.77], "mean_distance_to_the_nearest_like_added_atom_Å": {"Cl": 10.06}, "the_surface's_atoms": [{"atoms": "1 C, bonded to 1 Cl of the added atoms", "rise_Å": 0.0, "Bader_charge_e": [0.02, 0.08], "change_of_Löwdin_charge_e": 0.21, "back_bonds_an_atom": {"before": 3.0, "kept": 3.0}, "kept_back_bonds": {"to": "C", "length_Å": [1.532, 1.533], "ICOHP_eV": [-10.78, -10.95], "ICOBI": [0.967, 0.967]}}], "broken_back_bonds_in_the_cell": 0}, "levels_eV": {"about": "The edges are the highest filled and lowest empty levels on the mesh, from the vacuum over the top face. The whole slab's are often states of its untreated back, so the upper half's take only levels with a third or more of their weight above about the starting slab's middle, and can jump by 1 eV or more as a level crosses that share. They are a thin slab's, which may be surface states, and aren't the bulk's ionisation energy or electron affinity.", "edges": {"r²SCAN+rVV10": {"before": {"whole_slab": [-3.81, -0.7], "upper_half": [-3.81, -0.7]}, "after": {"whole_slab": [-4.27, -1.07], "upper_half": [-4.27, -0.82]}}, "HSE06": {"before": {"whole_slab": [-4.24, -0.72], "upper_half": [-4.24, -0.72]}, "after": {"whole_slab": [-4.71, -1.12], "upper_half": [-4.71, -0.72]}}}, "rise_of_the_vacuum_level_over_the_held_atoms'_potential": {"r²SCAN+rVV10": 0.46, "RPBE": 0.45, "rev-vdW-DF2": 0.42, "HSE06": 0.48}}, "other_structures": {"others_that_r²SCAN+rVV10_relaxed_to_within_0.01_to_0.2_eV_a_cell": 0}, "structure": {"about": "Relaxed in r²SCAN+rVV10, in Cartesian Å, and without its 48 deepest atoms.", "cell": [[10.062, 0.0, 0.0], [-5.031, 8.714, 0.0], [0.0, 0.0, 26.0]], "added": ["Cl 2.52 2.90 9.58"], "others": ["H 8.80 0.73 8.81", "H 2.52 7.26 8.81", "H 6.29 0.73 8.81", "H 1.25 5.10 8.80", "H 3.78 5.10 8.80", "H -0.02 2.90 8.80", "H 5.05 2.90 8.80", "H 3.78 0.71 8.80", "H 1.25 0.71 8.80", "H -2.52 7.26 8.80", "H 6.29 5.08 8.80", "H -1.26 5.08 8.80", "H 5.03 7.26 8.80", "H 0.00 7.26 8.80", "H 7.55 2.91 8.80", "C 3.78 5.09 7.71", "C 1.25 5.09 7.71", "C 3.78 0.72 7.71", "C 5.04 2.90 7.71", "C 1.25 0.72 7.71", "C -0.01 2.90 7.71", "C 2.52 7.26 7.70", "C 6.29 0.73 7.70", "C 8.80 0.73 7.70", "C 2.52 2.90 7.70", "C 0.00 7.26 7.70", "C 6.29 5.08 7.70", "C 5.03 7.26 7.70", "C -1.26 5.08 7.70", "C -2.52 7.26 7.70", "C 7.55 2.91 7.70", "C 3.78 3.63 7.23", "C 2.52 1.45 7.23", "C 1.25 3.63 7.23", "C 1.26 7.99 7.21", "C 3.77 7.99 7.21", "C 7.55 1.45 7.21", "C 2.52 5.81 7.21", "C 5.03 1.45 7.21", "C 0.00 1.45 7.21", "C -2.52 5.81 7.21", "C 5.03 5.81 7.21", "C 6.29 3.63 7.21", "C -3.77 7.99 7.21", "C -1.26 3.63 7.21", "C 0.00 5.81 7.21", "C -1.26 7.99 7.21", "C 2.52 1.46 5.67", "C 1.26 3.63 5.67", "C 3.77 3.63 5.67", "C 2.52 5.81 5.67", "C 5.03 1.45 5.67", "C 0.00 1.45 5.67", "C 1.26 7.99 5.67", "C 3.77 7.99 5.67", "C 7.55 1.45 5.67", "C 0.00 5.81 5.67", "C -1.26 7.99 5.67", "C 5.03 5.81 5.67", "C 6.29 3.63 5.67", "C -3.77 7.99 5.67", "C -1.26 3.63 5.67", "C -2.52 5.81 5.67", "C 3.77 2.18 5.16", "C 2.52 4.36 5.16", "C 1.26 2.18 5.16", "C 5.03 4.36 5.16", "C -2.52 8.71 5.16", "C 0.00 4.36 5.16", "C 7.55 0.00 5.15", "C 1.26 6.54 5.15", "C 0.00 8.71 5.15", "C 3.77 6.54 5.15", "C 6.29 2.18 5.15", "C 0.00 0.00 5.15", "C -1.26 2.18 5.15", "C -3.77 6.54 5.15", "C -2.52 4.36 5.15", "C -1.26 6.54 5.15"]}, "run_times": ["r²SCAN+rVV10 relaxation of the starting surface in our DFT code, with other functionals' single points (128 atoms): 671 s on 16 vCPUs (AMD EPYC 9755).", "r²SCAN+rVV10 relaxations of a gas in our DFT code, with other functionals' single points, 5 runs (2 atoms): 29 to 1,543 s each on 8 vCPUs (AMD EPYC, Intel Xeon).", "relaxations with the treatment undone, on the learned potential PET-MAD-S (1.6): 174 s on 16 vCPUs (AMD EPYC 9755).", "r²SCAN+rVV10 relaxations of the surfaces that products leave behind, in our DFT code, with other functionals' single points, 2 runs (126 atoms): 3,069 to 3,643 s each on 16 vCPUs (AMD EPYC 9755, Intel Xeon 6975P-C).", "HSE06 single points in our DFT code, from r²SCAN+rVV10's states, 2 runs (128 atoms): 58 to 67 s each on one H100.", "a look for atoms to remove, on the learned potential PET-MAD-S (1.6), 2 runs: 56 to 130 s each on 16 vCPUs (AMD EPYC 9755).", "basin hopping on the learned potentials PET-MAD-XS and PET-MAD-S (1.6), 2 runs (128 atoms): 1,561 to 1,581 s each on 16 vCPUs (AMD EPYC).", "r²SCAN+rVV10 relaxations of a coverage's candidates in our DFT code, with other functionals' single points (128 atoms): 588 s on 16 vCPUs (AMD EPYC 9755).", "relaxations with a learned potential, and not DFT, 2 runs (128 atoms): 1 s each on one shared H100."]}